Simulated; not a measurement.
{"series": "On the (111) face of a bixbyite oxide, a metal atom takes 1 tfac", "what_changes": "the compound", "about": "These values are gathered from the members' own records, and the series may have further members that aren't given here. A pair of members is compared in the methods that have both. The methods disagree on it if two put it in opposite orders, each by more than any stated margin, and it's otherwise too close to tell if one is within that margin. Signs are counted likewise. A percentage is null where the mean size is within the margin. Agreement between methods doesn't show that they're right.", "quantities": [{"quantity": "the energy to take up the last ligand from its acid, in eV", "methods_and_checks": ["A model of a step in thermal atomic layer etching. Materials and reagents are varied systematically, so this pair needn't be a known or workable etch. Each value is the energy of its equation's right side less the left, so a large positive one is a very unfavourable step. What isn't in square brackets is a gas. Each gas is the one written molecule, though some would condense or form dimers, as those of Al and Ga do strongly. Plane-wave PAW DFT, with no zero-point terms. Learned potentials proposed the structures, r²SCAN+rVV10 converged them, and any other method is a single point on those. RPBE has no dispersion term, so can put a state that dispersion binds, as it does a large adsorbed molecule, far too high. This sort missed our check against whether acetylacetone etches oxide powders continuously, a little or not at all, which tests only an order. Over 9 cases, the energy of an atom's whole removal from one flat face in r²SCAN+rVV10 put 7 of 20 like pairs (35%) in the measured order, where the mark was 75% and chance gives 50%. So these energies alone don't tell which oxides an acid etches. No other acid was tested. Split afterwards, 4 of 6 pairs of one valence were right, but only 3 of the other 14. The likely reason is that these energies lack the entropy of the gas that is used up, and so favour a metal that takes more ligands. With two or more ligands on the atom, one search alone can miss a far lower form. "], "members": [{"member": "In₂O₃", "note": "[surface] + Htfac → [In with 1 tfac, 1 H]. tfac is trifluoroacetylacetonate. By a learned potential, the surface with 1 tfac on its In atom and 1 H on its O atoms is metastable by about 0.6 eV.", "r²SCAN+rVV10": -2.37, "HSE06-D3(BJ)": -2.21, "rev-vdW-DF2": -1.68, "RPBE": -0.15, "ωB97M-V": -2.53}, {"member": "Y₂O₃", "note": "[surface] + Htfac → [Y with 1 tfac, 1 H]. tfac is trifluoroacetylacetonate. By a learned potential, the surface with 1 tfac on its Y atom and 1 H on its O atoms is metastable by about 0.3 eV.", "r²SCAN+rVV10": -3.46, "HSE06-D3(BJ)": -3.34, "rev-vdW-DF2": -2.95, "RPBE": -1.52, "ωB97M-V": -3.69}], "agreement": {"margin": 0.03, "all methods but RPBE": {"on_each_member's_sign": {"agree": 2, "disagree": 0}, "on_each_pair's_order": {"agree": 1, "disagree": 0}}, "all methods": {"on_each_member's_sign": {"agree": 2, "disagree": 0}, "on_each_pair's_order": {"agree": 1, "disagree": 0}}, "HSE06-D3(BJ) against r²SCAN+rVV10": {"on_each_member's_sign": {"agree": 2, "disagree": 0}, "on_each_pair's_order": {"agree": 1, "disagree": 0}, "mean_difference": 0.14, "mean_absolute_difference_as_percent_of_the_mean_size": 4.8, "mean_absolute_difference_in_changes_between_members_as_percent_of_their_mean_size": 3.7}, "rev-vdW-DF2 against r²SCAN+rVV10": {"on_each_member's_sign": {"agree": 2, "disagree": 0}, "on_each_pair's_order": {"agree": 1, "disagree": 0}, "mean_difference": 0.6, "mean_absolute_difference_as_percent_of_the_mean_size": 20.6, "mean_absolute_difference_in_changes_between_members_as_percent_of_their_mean_size": 16.5}, "ωB97M-V against r²SCAN+rVV10": {"on_each_member's_sign": {"agree": 2, "disagree": 0}, "on_each_pair's_order": {"agree": 1, "disagree": 0}, "mean_difference": -0.195, "mean_absolute_difference_as_percent_of_the_mean_size": 6.7, "mean_absolute_difference_in_changes_between_members_as_percent_of_their_mean_size": 6.4}, "RPBE against r²SCAN+rVV10": {"on_each_member's_sign": {"agree": 2, "disagree": 0}, "on_each_pair's_order": {"agree": 1, "disagree": 0}, "mean_difference": 2.08, "mean_absolute_difference_as_percent_of_the_mean_size": 71.4, "mean_absolute_difference_in_changes_between_members_as_percent_of_their_mean_size": 25.7}}}]}